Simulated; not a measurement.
{"formula": "RbRuTeO6", "space_group": "P312", "property": "band gap", "method": {"name": "HSE06, without phonons or spin–orbit coupling", "program": "dft", "known_error": "In our one test on a magnet of a 4d or 5d metal HSE06's gap was about 2 eV wider than the measured one, and in 44 magnetic insulators of 3d metals it missed by 0.7 eV on average."}, "notes": ["Whether the gap is direct is judged in the zone of the magnetic cell, which is twice as large as the crystal's primitive cell and folds its bands.", "Spin–orbit coupling, which is left out, may change this gap.", "The remaining notes are on the crystal's structure and ground state.", "The magnetic orders were compared without spin–orbit coupling, which is strong on Ru, and can change which is lowest.", "r²SCAN can choose the wrong magnetic order, or give one to a crystal that really has none."], "caution": "The crystal's structure or ground state is in some doubt; see the notes after the results.", "values": {"band_gap_eV": 2.34, "gap_type": "indirect", "least_direct_gap_eV": 2.39, "band_gap_with_spin_orbit_eV": null}, "structure": {"cell": {"a": 5.197, "c": 6.371}, "sites": [["Rb", "1a", 0, 0, 0], ["Ru", "1d", "1/3", "2/3", 0.5], ["Te", "1f", "2/3", "1/3", 0.5], ["O", "6l", 0.3808, 0.0018, 0.6694]], "relaxed_in": "r²SCAN", "starting_structure": "a calculated one from the Alexandria database"}, "ground_state": {"method": "r²SCAN", "program": "dft", "energy_above_hull_meV_per_atom": 7, "band_gap_eV": 1.01, "band_gap_with_spin_orbit_eV": 1.0, "magnetic_order": "antiferromagnetic"}, "notes_on_the_results": {"notes": ["HSE06 with spin–orbit coupling isn't set up here for magnets. The change that the coupling makes in r²SCAN would leave a gap of 2.33 eV, but what it does to this partly filled shell there needn't hold in HSE06.", "The remaining notes are on the crystal's structure and ground state.", "A non-collinear magnetic order, of which none was calculated, is likely to be lower."]}, "run_times": {"this_property": ["HSE06 single point with band energies (18 atoms, 24 k-points, bands at 5 k-points, spin-polarised): 83 s on 16 vCPUs (Intel Xeon)."]}}